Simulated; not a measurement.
{"formula": "Pd5ZnP", "space_group": "P4/mmm", "property": "phonon-limited electrical resistivity", "method": {"name": "Harmonic phonons and their coupling to the electrons by linear response in r²SCAN, without spin–orbit coupling, and then the Boltzmann equation, whose result our own script scales to the converged plasma energy", "program": "dft", "known_error": "In our tests it gave 0.35 to 1.6 times the measured resistivities of 37 compounds, and typically 0.85 times."}, "notes": ["The mesh of phonons stands for a supercell 12 Å wide. The electrons' smearing of 0.4 eV, with which the phonons were calculated, can hide a weak charge-density wave. For the sums over the Fermi surface, the phonons and their coupling were interpolated onto a much denser mesh.", "The resistivity that is given without an axis is the inverse of the conductivity's mean over directions, the mean free path is a mean too, and the plasma energy a root mean square.", "In our tests on 20 superconductors, λ in r²SCAN was typically 1.5 times the value inferred from experiment."], "caution": "Some of these results are doubtful; see the notes after them.", "structure": {"cell": {"a": 3.893, "c": 6.797}, "sites": [["Pd", "1a", 0, 0, 0], ["Pd", "4i", 0, 0.5, 0.2922], ["Zn", "1c", 0.5, 0.5, 0], ["P", "1b", 0, 0, 0.5]], "relaxed_in": "r²SCAN", "starting_structure": "a calculated one from the Materials Project"}, "values": {"resistivity_300K_microohm_cm": 12, "resistivity_by_axis_300K_microohm_cm": {"a": 13, "c": 11}, "resistivity_rise_300K_percent_per_K": 0.36, "resistivity_77K_microohm_cm": 2.2, "resistivity_of_8nm_wire_along_best_of_three_axes_300K_microohm_cm": 21, "current_weighted_mean_free_path_300K_nm": 14, "drude_lifetime_300K_fs": 18, "electronic_thermal_conductivity_by_wiedemann_franz_300K_W_per_m_K": 60, "plasma_energy_eV": 4.7, "plasma_energy_by_axis_eV": {"a": 4.4, "c": 5.1}, "root_mean_square_fermi_speed_1e6_m_per_s": 0.66, "states_of_both_spins_at_fermi_level_per_eV_per_atom": 0.28, "electron_phonon_coupling_lambda": 0.22, "transport_electron_phonon_coupling": 0.23, "phonon_energy_below_which_half_of_the_transport_coupling_lies_meV": 13, "phonon_energy_below_which_half_of_the_resistivity_at_77K_lies_meV": 9.6}, "ground_state": {"method": "r²SCAN", "program": "dft", "energy_above_hull_meV_per_atom": 0, "magnetic_order": "none"}, "notes_on_the_results": {"notes": ["The density of states is averaged over much less than 0.1 eV, and a mean over that range differs from it.", "In μΩ cm, the resistivity is 1207 times the transport coupling, λ_tr, over the square of the plasma energy in eV, times 0.96 for how fully 300 K excites the phonons, and times 0.97 for the rest: the current favours the states that scatter least, and the bands change within kT of the Fermi level. The rise with temperature and the value at 77 K are by Ziman's formula, which at 77 K lay 10 to 80% above the full Boltzmann equation in our tests.", "The wire is a square one along c, the best of three directions at right angles, whose walls scatter every electron diffusely. Wires in other directions may differ: in our two tests on cubic metals, they gave up to 7% more in NiAl, and about twice as much in ReO₃.", "The mean free path isn't scaled to the converged plasma energy, and its convergence with the mesh for the Fermi surface wasn't checked. With an eighth of the points on the mesh for the Fermi surface, the resistivity comes out within 1%, and changes by up to 3% along single directions, and the wire's differs by 14%. The full mesh's density of states is within 3% of the converged one. The phonons' own mesh wasn't refined. At q = (0.5, 0, 0), q = (0.5, 0, 0.5), q = (0.5, 0.5, 0) and q = (0.5, 0.5, 0.5) in the reciprocal axes of the cell that is given, where a distortion would double the primitive cell, the phonons are merely interpolated, so an instability there could be missed."]}, "run_times": {"this_property": ["r²SCAN single point, 2 runs (7 atoms): 6 s (96 k-points) and 12 s (810 k-points) on 4 vCPUs (Intel Xeon Platinum 8488C).", "r²SCAN relaxation (7 atoms, 384 k-points, 4 steps): 7 s on 4 vCPUs (AMD EPYC).", "r²SCAN DFPT electron–phonon coupling with its ground state, Boltzmann resistivity and Eliashberg equations (7 atoms, 486 k-points, 18-point q-mesh, 9,216-point fine k- and q-mesh): 79 min on 60 vCPUs (Intel Xeon).", "Together these used 79 vCPU-hours."]}}